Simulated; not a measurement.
{"formula": "LiGaO2", "space_group": "Pna2_1", "property": "relaxed structure and ground state", "method": {"name": "RPBE", "program": "dft", "in_general": "The crystal is relaxed with density functional theory in a plane-wave PAW code, using RPBE, a GGA functional, with spin. DFT starts from a learned potential's guess (PET-MAD or PET-OMat) where that lies near the starting structure, and from the starting structure too where the guess goes far. A few collinear magnetic orders are tried wherever a moment survives, and the relaxation keeps the starting symmetry unless such an order lowers it. All this is at 0 K, for perfectly ordered crystals, without zero-point energy, spin–orbit coupling, a Hubbard U or long-range dispersion forces."}, "values": {"volume_Å3_per_atom": 11.6, "density_g_per_cm3": 3.89, "formation_energy_eV_per_atom": -1.891, "band_gap_eV": 3.22, "least_direct_gap_eV": 3.22, "magnetic_order": "none"}, "structure": {"cell": {"a": 5.52, "b": 6.526, "c": 5.154}, "sites": [["Li", "4a", 0.083, 0.1247, 0], ["Ga", "4a", 0.0798, 0.6261, -0.0045], ["O", "4a", 0.0679, 0.6122, 0.6287], ["O", "4a", 0.0942, 0.1388, 0.6035]], "relaxed_in": "RPBE", "starting_structure": "a measured one from the Crystallography Open Database", "before_relaxation": {"space_group": "Pna2_1", "cell": {"a": 5.395, "b": 6.367, "c": 5.005}, "sites": [["Li", "4a", 0.082, 0.128, 0], ["Ga", "4a", 0.0823, 0.6263, 0.01], ["O", "4a", 0.0682, 0.6117, 0.6405], ["O", "4a", 0.0931, 0.1376, 0.6163]]}}, "measured": ["Measured at an unlisted temperature: a = 5.395 Å, b = 6.367 Å and c = 5.005 Å (Inorganic Materials (USSR) 37, 281, 2001; COD 1526802). The relaxed volume is 8.0% larger. In the measured cell, the relaxed fractional coordinates put every atom within 0.06 Å of its measured place."], "notes_on_the_results": {"notes": ["Relaxed LiGaO₂: space group Pna2_1, 16 atoms in the primitive cell, 11.60 Å³ per atom, 3.89 g/cm³", "Neighbours: Li has 4 O (1 at 2.02, 1 at 2.04 and 2 at 2.05 Å) [LiO₄ tetrahedron, angles 107 to 116°]. Ga has 4 O at 1.89 Å [GaO₄ tetrahedron]. O1 has 2 Ga at 1.89 Å and 2 Li at 2.02 and 2.04 Å. O2 has 2 Ga at 1.89 Å and 2 Li at 2.05 Å. The shortest Li–Ga distance is 3.16 Å, Ga–Ga 3.18 Å and Li–Li 3.18 Å.", "Formation energy: −1.891 eV per atom, from bcc Li (space group Im-3m), α-Ga (space group Cmce) and O₂ molecules.", "Magnetism: no moments survive from a start with parallel spins.", "Band gap (RPBE): 3.22 eV, direct, at Γ."]}, "run_times": {"this_calculation": ["RPBE single point, 2 runs (16 atoms): 9 s (54 k-points, spin-polarised) and 11 s (200 k-points) on 4 vCPUs (AMD EPYC).", "RPBE relaxation (16 atoms, 54 k-points, 7 steps): 70 s on 4 vCPUs (AMD EPYC).", "RPBE single point with band energies, 2 runs (16 atoms, 48 k-points): 5 s (bands at 4 k-points) and 17 s (bands at 93 k-points) on 4 vCPUs (AMD EPYC).", "Together these used 7.5 vCPU-minutes."]}}